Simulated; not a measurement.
{"formula": "CsKSiSe2S", "space_group": "C2/m", "property": "Bader charges", "method": {"name": "r²SCAN+rVV10, with Bader's analysis of the density", "program": "our DFT code", "known_error": "In our tests on over 100 crystals, our DFT code's and VASP's mean charges of an element differed by 0.01 e in the median, and by about 0.3 e at most, in perchlorates, where our DFT code's match a calculation with all the electrons."}, "notes": ["A Bader charge is not an oxidation state: in a salt it's usually smaller, and in an alloy it also counts how the atoms share the space.", "Our own script averages the atoms' charges, and gives any maximum of the density on a bond between two like atoms of a non-metal or metalloid to those atoms.", "The remaining notes are on the crystal's structure and ground state.", "The gap in r²SCAN+rVV10 is typically 20 to 30% too narrow, by our tests."], "values": {"mean_charges_e": {"Cs": 0.8, "K": 0.83, "Si": 2.44, "Se": -1.32, "S": -1.43}, "mean_basin_volumes_Å3": {"Cs": 38.9, "K": 22.8, "Si": 7.4, "Se": 44.1, "S": 34.8}}, "structure": {"cell": {"a": 13.855, "b": 7.023, "c": 10.105, "beta": 128.55}, "sites": [["Cs", "4i", 0.2089, 0, 0.8228], ["K", "4i", 0.4184, 0, 0.6426], ["Si", "4i", 0.1168, 0, 0.18], ["Se", "4i", 0.1153, 0, 0.3977], ["Se", "4i", 0.3032, 0, 0.2476], ["S", "4g", 0, 0.2306, 0]], "relaxed_in": "r²SCAN+rVV10", "starting_structure": "a calculated one from the Open Quantum Materials Database"}, "ground_state": {"method": "r²SCAN+rVV10", "program": "our DFT code", "energy_above_hull_meV_per_atom": 5, "magnetic_order": "none"}, "notes_on_the_results": {"notes": ["The remaining notes are on the crystal's structure and ground state.", "The crystal's relaxation began in space group P-1 with 12 atoms in the primitive cell, and ended within 0.03 Å of the higher symmetry of space group C2/m."]}, "run_times": {"this_property": ["Our DFT code, r²SCAN+rVV10 single point with Bader charges (12 atoms, 120 k-points): 23 s on 16 vCPUs (Intel Xeon)."]}}